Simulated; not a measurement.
{"formula": "CsPO2S", "space_group": "P2_1/c", "property": "orbital make-up of the electronic states", "method": {"name": "r²SCAN, with Löwdin's projections of the states", "program": "our DFT code", "known_error": "In our tests on 61 crystals, our DFT code and VASP agreed within 0.05 eV on a centre and 1 point on a share nine times in ten, but another choice of orbitals often changes a share by 10 to 60% of itself, and typically moves a centre by 0.1 eV, or by 0.3 for an early metal's d and 0.7 for a metal's p."}, "notes": ["Our DFT code projects the states on free atoms' orbitals, made orthogonal by Löwdin's method, and our own script averages over energy, so counts and shares are approximate.", "A shell's centre is the mean energy of the middle 80% of its filled states, over all its element's atoms, and its marks are the means around their 10% and 90% points. Its count includes its share of the bonds, so a formally empty shell has one too.", "Energies are from the valence-band top, and states are counted down to −12 eV, or −17 for Cs 5p. A shell may have gaps between its marks, so its centre is a mean and needn't be a level. Weight in a distant band can pull a mark far out, and the centre too.", "The shares of the highest filled and the lowest empty state are means over any states that are degenerate with them. Those within 0.3 eV can differ, since a flatter band nearby can outweigh that state.", "The empty d shell of Cs isn't projected on, so the other atoms' shares take in part of that weight.", "These states are calculated without spin–orbit coupling, which would split Cs 5p.", "The remaining notes are on the crystal's structure and ground state.", "The gap in r²SCAN is typically 20 to 30% too narrow, by our tests."], "caution": "Some of these results are doubtful; see the notes after them.", "structure": {"cell": {"a": 13.327, "b": 8.395, "c": 13.011, "beta": 91.77}, "sites": [["Cs", "4e", 0.0296, 0.215, 0.1612], ["Cs", "4e", 0.256, 0.4962, 0.9038], ["Cs", "4e", 0.4225, 0.2073, 0.6834], ["P", "4e", 0.1487, 0.6957, 0.6213], ["P", "4e", 0.2364, 0.0485, 0.9838], ["P", "4e", 0.366, 0.666, 0.6089], ["O", "4e", 0.1336, 0.6049, 0.7178], ["O", "4e", 0.1498, 0.5719, 0.5247], ["O", "4e", 0.2375, 0.1966, 0.0468], ["O", "4e", 0.262, 0.734, 0.118], ["O", "4e", 0.3375, 0.5548, 0.5103], ["O", "4e", 0.3848, 0.5675, 0.7025], ["S", "4e", 0.0565, 0.6315, 0.0826], ["S", "4e", 0.218, 0.0612, 0.8343], ["S", "4e", 0.4681, 0.6804, 0.0668]], "relaxed_in": "r²SCAN", "starting_structure": "a measured one from the Crystallography Open Database"}, "values": {"filled_shells": {"Cs 5p": {"electrons_per_atom": 6.0, "centre_eV": -6.72, "lower_mark_eV": -7.1, "upper_mark_eV": -6.0}, "P 3p": {"electrons_per_atom": 1.3, "centre_eV": -5.79, "lower_mark_eV": -10.1, "upper_mark_eV": -1.7}, "O 2p": {"electrons_per_atom": 4.9, "centre_eV": -3.79, "lower_mark_eV": -8.1, "upper_mark_eV": -1.5}, "S 3p": {"electrons_per_atom": 4.7, "centre_eV": -0.96, "lower_mark_eV": -4.2, "upper_mark_eV": -0.1}}, "shares_within_0.3_eV_of_the_valence_band_top_percent": {"S 3p": 80, "O 2p": 15, "P 3p": 2, "the rest": 4}, "shares_within_0.3_eV_of_the_conduction_band_bottom_percent": {"S 3p": 10, "O 2p": 3, "P 3p": 1, "the rest": 86}, "shares_of_the_highest_filled_state_percent": {"S 3p": 81, "O 2p": 15, "P 3p": 2, "the rest": 3}, "shares_of_the_lowest_empty_state_percent": {"S 3p": 6, "O 2p": 2, "the rest": 92}}, "ground_state": {"method": "r²SCAN", "program": "our DFT code", "energy_above_hull_meV_per_atom": 9, "magnetic_order": "none"}, "notes_on_the_results": {"notes": ["What a shell has below the lowest energy that is counted, as in the 2s bands of N, O and F, is left out, so its count can be short. That limit may run through a band here, so the marks and centres of P 3p may depend on it.", "The highest energy at which Cs 5p holds most of the states is −6.43 eV, and the next band begins 0.30 eV above that.", "The rest of the states lies in shells that aren't named, such as most elements' outer s, or in no orbital, as between the atoms. At the conduction-band bottom it is so large that the named shells are a poor description. Most metals' empty p shells aren't projected on, so their neighbours' counts and shares take in part of that weight."]}, "run_times": {"this_property": ["Our DFT code, r²SCAN single point with density of states (60 atoms, 3×3×3 k-mesh, 175-point k-mesh for the density of states): 5.0 min on 16 vCPUs (AMD EPYC)."]}}